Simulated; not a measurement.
{"formula": "C3H3BrN2", "space_group": "P2_1/c", "property": "Bader charges", "method": {"name": "r²SCAN+rVV10, with Bader's analysis of the density", "program": "our DFT code", "known_error": "In our tests on over 100 crystals, our DFT code's and VASP's mean charges of an element differed by 0.01 e in the median, and by about 0.3 e at most, in perchlorates, where our DFT code's match a calculation with all the electrons."}, "notes": ["Sites are numbered by element in the order of the structure's list, and are given only where an element's atoms differ by 0.05 e or more.", "A Bader charge is not an oxidation state: in a salt it's usually smaller, and in an alloy it also counts how the atoms share the space.", "Our own script averages the atoms' charges, and gives any maximum of the density on a bond between two like atoms of a non-metal or metalloid to those atoms.", "The remaining notes are on the crystal's structure and ground state.", "In a crystal of molecules, the gap in r²SCAN+rVV10 was typically 35 to 45% narrower than by G₀W₀ in our tests."], "structure": {"cell": {"a": 3.807, "b": 12.314, "c": 9.811, "beta": 107.21}, "sites": [["C", "4e", -0.0014, 0.2228, 0.0704], ["C", "4e", 0.2253, 0.1259, 0.5141], ["C", "4e", 0.2389, 0.1265, 0.6551], ["H", "4e", 0.0442, 0.2502, 0.3586], ["H", "4e", 0.1273, 0.6436, 0.4415], ["H", "4e", 0.3112, 0.0681, 0.4482], ["N", "4e", 0.0696, 0.2232, 0.4622], ["N", "4e", 0.098, 0.22, 0.6905], ["Br", "4e", 0.4422, 0.0188, 0.791]], "relaxed_in": "r²SCAN+rVV10", "starting_structure": "a measured one from the Crystallography Open Database"}, "values": {"mean_charges_e": {"C": 0.65, "H": 0.26, "N": -1.32, "Br": -0.08}, "charges_of_unlike_sites_e": {"C1": 1.07, "C2": 0.45, "C3": 0.43, "H1": 0.55, "H2": 0.11, "H3": 0.12, "N1": -1.37, "N2": -1.27}, "mean_basin_volumes_Å3": {"C": 9.3, "H": 4.9, "N": 15.5, "Br": 36.2}}, "ground_state": {"method": "r²SCAN+rVV10", "program": "our DFT code", "energy_above_hull_meV_per_atom": 301, "magnetic_order": "none"}, "notes_on_the_results": {"notes": ["The remaining notes are on the crystal's structure and ground state.", "Its volume ends 6% smaller than in the measured structure from which it began. The calculation leaves out thermal and zero-point expansion."]}, "run_times": {"this_property": ["Our DFT code, r²SCAN+rVV10 single point with Bader charges (36 atoms, 84 k-points): 24 s on 16 vCPUs (AMD EPYC)."]}}